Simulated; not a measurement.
{"formula": "Ba5Zn5In", "space_group": "P-6m2", "property": "relaxed structure and formation energy", "method": {"name": "r²SCAN", "program": "dft", "known_error": "On alloys and other crystals with few anions or none in our tests, it missed measured formation enthalpies by 0.05 eV per atom and volumes by 1.5% on average. Its competing phases and elements may have used any of our builds. Put on one zero, their energies agreed within 0.13 meV per atom in nine of ten, but about one magnetic run in fifty ended in another state."}, "notes": ["A learned potential took the relaxation's first steps, and DFT finished it. No distortion of lower symmetry was looked for, except any that an order of spins or orbitals brings, so the crystal may be unstable against one.", "The hull is built from a list of measured and predicted phases of these elements, in the same method. Most of those were relaxed by a learned potential and then loosely by DFT, which in a few left the potential's cell as it was.", "The states at the Fermi level are averaged over about 0.1 eV.", "A label such as Ba1 counts that element's sites, in the structure's order.", "The formation energy is relative to bcc Ba, hcp Zn and tetragonal In.", "Our list of phases has no other structure of this formula, so none was compared."], "values": {"formation_energy_eV_per_atom": -0.278, "energy_above_hull_meV_per_atom": 4, "cohesive_energy_eV_per_atom": 2.09, "band_gap_eV": 0.0, "states_at_fermi_level_per_eV_per_atom": 0.67, "unenhanced_sommerfeld_coefficient_mJ_per_K2_per_mol_of_atoms": 1.58, "density_g_per_cm3": 5.32, "volume_Å3_per_atom": 32.01, "magnetic_order": "none", "dimensions_of_bonding": 3, "is_polar": false, "nearest_neighbours_Å": {"Zn–Zn": 2.55, "Ba–In": 3.5, "Ba–Zn": 3.51}, "neighbours": {"Ba1": "3 In at 3.50 Å, 2 Zn at 3.93 Å and 6 Ba at 4.11 Å", "Ba2": "9 Zn (3 at 3.51 and 6 at 3.56 Å), 1 In at 3.68 Å and 4 Ba (1 at 3.70 and 3 at 3.82 Å)", "Ba3": "6 Zn (3 at 3.69 and 3 at 3.93 Å), 7 Ba (3 at 3.82, 3 at 4.11 and 1 at 4.29 Å) and 3 In at 4.11 Å", "Zn1": "3 Zn at 2.58 Å and 7 Ba (3 at 3.51 and 4 at 3.93 Å) [1 more Zn at 3.19 Å]", "Zn2": "4 Zn (2 at 2.55 and 2 at 2.58 Å) and 6 Ba (4 at 3.56 and 2 at 3.69 Å) [2 more Zn at 3.51 Å]", "In": "11 Ba (3 at 3.50, 2 at 3.68 and 6 at 4.11 Å)"}, "lowest_mixture_of_other_formulas": [{"formula": "Ba2Zn3", "space_group": "Immm", "share_of_atoms": 0.472, "formation_energy_eV_per_atom": -0.215, "structure_is_from": "Alexandria"}, {"formula": "Ba28In11", "space_group": "Imm2", "share_of_atoms": 0.322, "formation_energy_eV_per_atom": -0.395, "structure_is_by_analogy": true}, {"formula": "BaZn5", "space_group": "Cmcm", "share_of_atoms": 0.205, "formation_energy_eV_per_atom": -0.26, "structure_is_from": "the Materials Project"}], "energy_above_that_mixture_meV_per_atom": 4}, "structure": {"cell": {"a": 6.064, "c": 11.057}, "sites": [["Ba", "1a", 0, 0, 0], ["Ba", "2h", "1/3", "2/3", 0.3327], ["Ba", "2i", "2/3", "1/3", 0.1939], ["Zn", "2g", 0, 0, 0.3555], ["Zn", "3k", 0.8071, 0.1929, 0.5], ["In", "1c", "1/3", "2/3", 0]], "relaxed_in": "r²SCAN", "before_relaxation": {"source": "a calculated one, made by putting other elements into a structure from the Materials Project or the Crystallography Open Database and relaxing it with the learned potential PET-OMat", "space_group": "P-6m2", "cell": {"a": 6.128, "c": 11.161}, "sites": [["Ba", "1a", 0, 0, 0], ["Ba", "2h", "1/3", "2/3", 0.3319], ["Ba", "2i", "2/3", "1/3", 0.1967], ["Zn", "2g", 0, 0, 0.3445], ["Zn", "3k", 0.8119, 0.1881, 0.5], ["In", "1c", "1/3", "2/3", 0]]}}, "notes_on_the_results": {"notes": ["No lower state came from starting with parallel spins. The first, coarse run had moments, which died in the relaxation."]}, "run_times": {"relaxation_and_ground_state": ["The learned potential PET-MAD, first guess at the structure, which DFT may not use (11 atoms): 10 s on 4 vCPUs (Intel Xeon).", "r²SCAN single point, 4 runs (11 atoms): from 22 s (144 k-points, spin-polarised, light settings) to 36 s (48 k-points, spin-polarised) on 4 vCPUs, summing to 1.8 min.", "r²SCAN single point (11 atoms, 144 k-points, spin-polarised, light settings): 12 s on 16 vCPUs (AMD EPYC).", "r²SCAN relaxation (11 atoms, 144 k-points, spin-polarised, 6 steps): 70 s on 4 vCPUs (Intel Xeon 6975P-C).", "r²SCAN relaxation (11 atoms, 144 k-points, spin-polarised, 6 steps): 21 s on 16 vCPUs (AMD EPYC).", "r²SCAN single point with band energies (11 atoms, 196 k-points, bands at 84 k-points): 31 s on 4 vCPUs (AMD EPYC).", "Together these used 23 vCPU-minutes."]}}